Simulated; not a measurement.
{"formula": "C4H7InO5", "space_group": "Cmcm", "property": "relaxed structure and formation energy", "method": {"name": "r²SCAN+rVV10", "program": "dft", "known_error": "On molecular and organic crystals with hydrogen in our tests, none with a Hubbard U, it put 14 formation energies 0.1 eV per atom below their measured enthalpies, and made volumes 5% too small, on average. Its competing phases and elements may have used any of our builds. Put on one zero, their energies agreed within 0.13 meV per atom in nine of ten, but about one magnetic run in fifty ended in another state."}, "notes": ["The hull is built from a list of measured and predicted phases of these elements, in the same method. Most of those were relaxed by a learned potential and then loosely by DFT, which in a few left the potential's cell as it was.", "The formation energy leaves out zero-point energy, which matters with so much hydrogen.", "An organic compound can lie far above the hull and still keep, since its bonds change only over high barriers.", "The groups are judged by their atoms' distances, and leave out bonds to metals.", "A label such as H1 counts that element's sites, in the structure's order.", "The formation energy is relative to fcc In, H₂ molecules, graphite and O₂ molecules.", "Our list of phases has no other structure of this formula, so none was compared.", "The gap in r²SCAN+rVV10 is typically 20 to 30% too narrow, by our tests."], "structure": {"cell": {"a": 14.525, "b": 6.527, "c": 7.29}, "sites": [["In", "4a", 0, 0, 0], ["H", "4c", 0, 0.3067, 0.25], ["H", "8g", 0.1811, 0.4272, 0.25], ["H", "16h", 0.2542, 0.4045, 0.6272], ["C", "8g", 0.1355, 0.7337, 0.25], ["C", "8g", 0.2122, 0.5799, 0.25], ["O", "4c", 0, 0.1596, 0.25], ["O", "16h", 0.1056, 0.2088, 0.5955]], "relaxed_in": "r²SCAN+rVV10", "before_relaxation": {"source": "a measured one from the Crystallography Open Database", "space_group": "Cmcm", "cell": {"a": 14.57, "b": 6.831, "c": 7.269}, "sites": [["In", "4a", 0, 0, 0], ["H", "4c", 0, 0.252, 0.25], ["H", "8g", 0.183, 0.468, 0.25], ["H", "16h", 0.244, 0.389, 0.641], ["C", "8g", 0.133, 0.743, 0.25], ["C", "8g", 0.2062, 0.5904, 0.25], ["O", "4c", 0, 0.1528, 0.25], ["O", "16h", 0.1048, 0.1981, 0.5962]]}}, "values": {"formation_energy_eV_per_atom": -0.845, "energy_above_hull_meV_per_atom": 113, "cohesive_energy_eV_per_atom": 4.61, "band_gap_eV": 5.07, "gap_is_direct": false, "least_direct_gap_eV": 5.22, "density_g_per_cm3": 2.4, "volume_Å3_per_atom": 10.16, "magnetic_order": "none", "covalent_groups_of_non_metals_per_formula_unit": {"OH": 1, "C2H3O2": 2}, "dimensions_of_bonding": 1, "is_polar": false, "nearest_neighbours_Å": {"H–O": 0.96, "H–C": 1.09, "C–O": 1.26, "In–O": 2.1}, "neighbours": {"In": "6 O (2 at 2.10 and 4 at 2.17 Å) [InO₆ octahedron]", "H1": "1 O at 0.96 Å", "H2 and H3": "1 C at 1.09 Å", "C1": "2 O at 1.26 Å (126° apart) and 1 C at 1.50 Å", "C2": "3 H at 1.09 Å and 1 C at 1.50 Å", "O1": "1 H at 0.96 Å and 2 In at 2.10 Å (In–O–In 121°)", "O2": "1 C at 1.26 Å and 1 In at 2.17 Å (C–O–In 136°)"}, "shortest_distances_of_other_pairs_Å": {"In–In": 3.64}, "lowest_mixture_of_other_formulas": [{"formula": "In(OH)3", "space_group": "R-3", "share_of_atoms": 0.412, "formation_energy_eV_per_atom": -1.411, "structure_is_from": "the Materials Project"}, {"formula": "H2O", "space_group": "R-3", "share_of_atoms": 0.353, "formation_energy_eV_per_atom": -1.067, "structure_is_from": "the Materials Project"}, {"formula": "C", "share_of_atoms": 0.235}], "energy_above_that_mixture_meV_per_atom": 113}, "measured": ["Measured at 173 K: a = 14.570 Å, b = 6.831 Å and c = 7.269 Å (Inorganic Chemistry, 2009; COD 4302030). The relaxed volume is 4.5% smaller. In the measured cell, the relaxed fractional coordinates put every atom but H within 0.12 Å of its measured place, and every H within 0.38 Å. A measured place of H is often rough, above all where it was found with X-rays, which hardly see H and put it too near the atom that it is bonded to."], "notes_on_the_results": {"notes": ["DFT reaches this structure both by itself and after a learned potential has taken the relaxation's first steps. No distortion of lower symmetry was looked for, except any that an order of spins or orbitals brings, so the crystal may be unstable against one.", "Through its 6 O, In shares corners with 2 In (In–O–In 121°). That count leaves out C.", "The strongest bonds, judged by their lengths, form chains, and the shortest contact between those is H–H at 2.23 Å. Between atoms other than H it is C–C at 3.16 Å.", "No moments survive from a start with parallel spins.", "The band gap is indirect, from the zone-boundary point k = (1, 0, 0) to Γ. The least direct gap lies at Γ. Here k is in the reciprocal axes of the conventional cell."]}, "run_times": {"relaxation_and_ground_state": ["The learned potential PET-MAD, first guess at the structure, which DFT may not use (34 atoms): 14 s on 4 vCPUs (Intel Xeon).", "r²SCAN+rVV10 single point, 2 runs (34 atoms, 36 k-points, spin-polarised): 9 to 10 s each on 16 vCPUs (AMD EPYC).", "r²SCAN+rVV10 relaxation, 5 runs (34 atoms): from 7 s (36 k-points, 2 steps) to 19 s (36 k-points, 12 steps) on 16 vCPUs (AMD EPYC), summing to 62 s.", "r²SCAN+rVV10 single point with band energies, 2 runs (34 atoms, 36 k-points): 6 s (bands at 8 k-points) and 10 s (bands at 48 k-points) on 16 vCPUs (AMD EPYC).", "Together these used 27 vCPU-minutes."]}}